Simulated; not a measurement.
{"formula": "MgCuAu4", "space_group": "C2/m", "property": "plasma frequency and Fermi velocity", "method": {"name": "r²SCAN", "program": "The DFT code and BoltzTraP2 26.3.1", "known_error": "In our tests on 28 metals, its plasma frequencies missed the measured ones by 13% in the median and were mostly too high, most of all in the magnets Fe and FeSn, at 1.7 and 2.6 times the measured."}, "notes": ["BoltzTraP2 interpolated the bands from 1513 irreducible k-points. The sums over the Fermi surface are at 300 K, without spin–orbit coupling. The plasma frequency is Drude's, unscreened. All electrons are taken to have one mean free path λ, which isn't calculated. Correlations that make electrons heavier are left out."], "structure": {"cell": {"a": 9.502, "b": 3.661, "c": 5.985, "beta": 108.39}, "sites": [["Mg", "2a", 0, 0, 0], ["Cu", "2c", 0, 0, 0.5], ["Au", "4i", 0.3367, 0, 0.1761], ["Au", "4i", 0.3473, 0, 0.6646]], "relaxed_in": "r²SCAN", "starting_structure": "a calculated one from the Alexandria database"}, "values": {"plasma_frequency_eV": 7.32, "rms_fermi_velocity_1e5_m_per_s": 11.2, "resistivity_times_mean_free_path_1e-16_ohm_m2": 10.7, "lowest_plasma_frequency_eV": 6.61, "highest_plasma_frequency_eV": 8.09, "resistivity_times_mean_free_path_along_best_axis_1e-16_ohm_m2": 8.98, "resistivity_times_mean_free_path_along_worst_axis_1e-16_ohm_m2": 12.7}, "ground_state": {"method": "r²SCAN", "program": "dft", "energy_above_hull_meV_per_atom": 39, "magnetic_order": "none"}, "notes_on_the_results": {"notes": ["The plasma frequency is 8.09 eV along a, 7.19 normal to the ab plane and 6.61 along b, with a root mean square of 7.32. On their own k-mesh, these sums have 0.27 states per eV and atom at the Fermi level.", "The resistivity times λ is 8.98 × 10⁻¹⁶ Ω m² along a, 11.0 normal to the ab plane and 12.7 along b, with a harmonic mean of 10.7."]}, "run_times": {"this_property": ["r²SCAN single point with band energies, 6 runs (6 atoms, 525 k-points): from 6 s (bands at 320 k-points) to 15 s (bands at 557 k-points) on 16 vCPUs, summing to 66 s.", "BoltzTraP2, band interpolation and Boltzmann transport, 3 runs (6 atoms, 5 bands): from 7 s (218 irreducible k-points) to 14 s (1,513 irreducible k-points) on 4 vCPUs (AMD EPYC), summing to 29 s.", "Together these used 20 vCPU-minutes."]}}